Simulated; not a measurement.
{"subject": "Diffusion of one Ta adatom at a close-packed step of Ir(100)", "series": ["Adatoms at a close-packed step of Ir(100), in which the adatom changes", "Ta adatoms at a close-packed step of metals' fcc (100) faces, in which the substrate's metal changes"], "substrate": "The cell has Ir₈₀ and one adatom, in 10.84 × 12.42 Å at 84°, and is 23.5 Å high. It was cut from the fcc crystal (a = 3.834 Å in r²SCAN+rVV10), with close-packed rows along x, and its lowest 40 atoms are held. The slab is the vicinal (9 1 1) face, whose straight steps have no kinks and lie only four or five rows apart. The clean slab was relaxed in each semilocal method, also from one random shake, which found nothing lower by over 0.02 eV. No other reconstruction was tried, whatever the real face does.", "method": {"r²SCAN+rVV10": "Plane-wave PAW in the DFT code, with a cutoff of 570 eV (the middle of a smooth one), 3 × 3 k-points centred on Γ, Gaussian smearing of 0.15 eV extrapolated to zero, and a dipole correction. Spin is collinear, with a free moment. Each site and saddle is converged to 0.03 eV/Å on DFT's own forces, and each saddle's DFT curvature along its path is negative or nearly zero, unless a doubt says otherwise. Forces had an SCF tolerance of 1e-6 eV an atom, which is looser than the default. Each energy had the default, and the program's search for lower electronic states.", "PBEsol": "Converged in the same way at its own lattice constant (-0.1%), with a cutoff of 420 eV. Its points began at r²SCAN+rVV10's, and it had no search of its own for other sites or paths.", "RPBE": "Converged in the same way at its own lattice constant (+1.4%), with a cutoff of 420 eV. Its points began at r²SCAN+rVV10's, and it had no search of its own for other sites or paths.", "search": "The learned potential PET-MAD-S v1.6.0 and then PET-OMAD-S v1.0.0, corrected to this case's 39 r²SCAN+rVV10 points, proposed the structures. From 25 unlike places it found 5 sites and traced 7 paths between sites, and 3 exchanges with one surface atom, of which DFT followed the lowest if it came within about 0.6 eV of the hops. Every energy here is DFT's, but which sites a saddle joins, and the stability of each point in other directions, rest on that corrected potential.", "left_out": "The energies have no zero-point or thermal part, and no spin–orbit coupling. The cell is neutral, and the surface has no defects but those named."}, "known_errors": ["Against 5 measured barriers along steps, r²SCAN+rVV10's median error is 35% (0.27 eV), and against 10 measured Ehrlich–Schwoebel barriers it is 0.15 eV (120% of their mean size), with 0.68 eV the worst. PBEsol's are 39% and 136%, and RPBE's 30% and 98%. Always guessing the median measured value would err by 18% and 0.05 eV (44%), so both miss our marks. It was noticed afterwards that one measured descent probably counts from a trap at the step's brink. Counted so, r²SCAN+rVV10's median error falls to 0.10 eV (85%), which still misses. Real steps have kinks, at which descent can be easier. On flat faces, mostly of metals, r²SCAN+rVV10's barriers have a median error of 26% against 87 measurements, which misses our mark of 20%.", "Against 26 measured adsorption energies of metal atoms, nearly all on metals, r²SCAN+rVV10's median error is 26% (0.53 eV; always guessing the measured median gives 15%), and it binds too strongly in 21. That misses our mark of 10%.", "A harder search from other starts, begun on another potential, was made for 7 random cases of this sort (1 slower one had not ended, and may do worse). It changed none of 27 barriers by over 0.03 eV, and 1 more had a value in only one of the searches. Rearranged structures are only met by chance, and it met one over 0.1 eV below the usual search's lowest in none of those cases.", "In 4 random cases at steps, one more layer with a finer k-mesh and more vacuum changed barriers by a mean of 0.02 eV (4% of their mean size) and at most 0.05 eV, and adsorption energies by a mean of 0.01 eV (1% or less of their mean size) and at most 0.01 eV. It changed one case's Ehrlich–Schwoebel barriers by more, from +0.09 to -0.06 eV by a hop, and from -0.07 to -0.16 by exchange. Wider terraces weren't tried. "], "meanings": "An adsorption energy is from the clean slab and the free atom, and is negative where the atom binds. The terrace's hop runs along the step, between the first and second rows behind the edge's own. A barrier for descending counts from the lowest site at the brink, or from the terrace's if the brink has none. An Ehrlich–Schwoebel barrier is the descent's saddle less that of the terrace's hop. In an exchange the adatom takes the place of an atom of the edge, and pushes it out to the step's foot. Exchange on the terrace and along the foot isn't covered, though on some (100) faces it is the terrace's easier move.", "energies_eV": {"barrier for hopping on the terrace": {"r²SCAN+rVV10": 1.565, "PBEsol": 1.534, "RPBE": 1.441}, "barrier for hopping along the step's foot": {"r²SCAN+rVV10": 1.047, "PBEsol": 1.023, "RPBE": 0.973}, "barrier for descending by a hop": {"r²SCAN+rVV10": 2.287, "PBEsol": 2.261, "RPBE": 2.035}, "barrier for descending by exchange": {"r²SCAN+rVV10": 1.288, "PBEsol": 1.392, "RPBE": 1.175}, "adsorption energy at the step's foot": {"r²SCAN+rVV10": -10.036, "PBEsol": -10.46, "RPBE": -8.885}}, "agreement_between_methods": ["The barrier for hopping along the step's foot spans 0.074 eV among these 3 methods, or 7% of their mean size.", "They disagree on the sign of the Ehrlich–Schwoebel barrier, by exchange.", "The adsorption energy at the step's foot spans 1.575 eV among these 3 methods, or 16% of their mean size.", "Of descent by a hop and descent by exchange, descent by exchange is lower in r²SCAN+rVV10, PBEsol and RPBE."], "rates_per_second": {"about": "At 25, 100, 250 and 400 °C, for crossing one copy of that saddle from the site that its barrier counts from, by transition-state theory with no tunnelling or recrossing. Every method takes r²SCAN+rVV10's prefactors, which treat the adatom alone, on a held slab, as a quantum harmonic oscillator. The prefactors haven't been checked against measurements, and an error of 0.1 eV in a barrier changes a rate 49-fold at 25 °C and 5.6-fold at 400 °C.", "hopping on the terrace": {"prefactor": "2.3e12, 2.3e12, 2.3e12, 2.3e12 (from vibrations of 3.2, 3.2 and 5.5 THz at the site, and 4.1 and 6.1 THz across the saddle)", "r²SCAN+rVV10": "8.0e-15, 1.7e-9, 1.9e-3, 4.4e0", "PBEsol": "2.7e-14, 4.4e-9, 3.8e-3, 7.5e0", "RPBE": "1.0e-12, 7.9e-8, 3.0e-2, 3.7e1", "fastest_over_slowest": "1.2e2, 47, 16, 8.5"}, "hopping along the step's foot": {"prefactor": "3.3e12, 3.3e12, 3.3e12, 3.3e12 (from vibrations of 3.1, 3.2 and 5.3 THz at the site, and 2.8 and 5.7 THz across the saddle)", "r²SCAN+rVV10": "6.6e-6, 2.4e-2, 2.7e2, 4.8e4", "PBEsol": "1.7e-5, 5.0e-2, 4.6e2, 7.2e4", "RPBE": "1.2e-4, 2.4e-1, 1.4e3, 1.7e5", "fastest_over_slowest": "18, 10, 5.2, 3.6"}, "descending by a hop": {"prefactor": "2.7e12, 2.7e12, 2.7e12, 2.7e12 (from vibrations of 3.0, 3.1 and 5.5 THz at the site, and 3.5 and 5.5 THz across the saddle)", "r²SCAN+rVV10": "5.9e-27, 3.5e-19, 2.5e-10, 2.0e-5", "PBEsol": "1.6e-26, 7.7e-19, 4.4e-10, 3.1e-5", "RPBE": "1.1e-22, 8.7e-16, 6.6e-8, 1.5e-3", "fastest_over_slowest": "1.8e4, 2.5e3, 2.7e2, 77"}, "descending by exchange": {"prefactor": "2.3e12, 2.3e12, 2.3e12, 2.3e12 (assumed to be that for hopping on the terrace, so these rates may be tenfold off or more)", "r²SCAN+rVV10": "3.9e-10, 9.2e-6, 9.0e-1, 5.2e2", "PBEsol": "6.8e-12, 3.6e-7, 8.9e-2, 8.7e1", "RPBE": "3.1e-8, 3.1e-4, 1.1e1, 3.7e3", "fastest_over_slowest": "4.7e3, 8.5e2, 1.2e2, 42"}}, "sites_and_saddles_in_r²SCAN+rVV10": {"terrace site": {"nearest_neighbours_A": "2 Ir at 2.48, 2 Ir at 2.49", "distance_beyond_the_edge's_row_A": -4.01, "height_over_the_edge's_row_A": 1.71, "most_displaced_atom_of_the_slab": "Ir, by 0.12 Å", "adatom's_Bader_charge_e": 1.31, "adatom's_Hirshfeld_moment_muB": 0.0, "change_in_the_work_function_eV": -0.81, "atoms_around_the_adatom_A": "Ta 0.00 0.00 0.00; Ir -1.38 1.59 -1.32; Ir 1.38 1.59 -1.32; Ir -1.37 -1.15 -1.73; Ir 1.38 -1.15 -1.73; Ir 0.00 0.49 -3.41"}, "saddle on the terrace": {"energy_over_the_terrace_site_eV": 1.565, "nearest_neighbours_A": "2 Ir at 2.30", "distance_beyond_the_edge's_row_A": -4.02, "height_over_the_edge's_row_A": 1.89, "most_displaced_atom_of_the_slab": "Ir, by 0.18 Å", "adatom's_Bader_charge_e": 1.15, "adatom's_Hirshfeld_moment_muB": 0.0, "change_in_the_work_function_eV": -0.81, "adatom's_rough_share_of_the_motion_along_the_path": 0.96, "atoms_around_the_adatom_A": "Ta 0.00 0.00 0.00; Ir 0.00 -1.21 -1.95; Ir 0.00 1.75 -1.50; Ir -2.70 -1.07 -1.96; Ir 2.70 -1.07 -1.96; Ir -2.70 1.60 -1.57; Ir 2.71 1.60 -1.57; Ir -1.35 0.52 -3.58; Ir 1.36 0.52 -3.58"}, "site at the brink": {"energy_over_the_terrace_site_eV": 0.284, "nearest_neighbours_A": "2 Ir at 2.47, 2 Ir at 2.52", "distance_beyond_the_edge's_row_A": -1.33, "height_over_the_edge's_row_A": 1.71, "most_displaced_atom_of_the_slab": "Ir, by 0.11 Å", "adatom's_Bader_charge_e": 1.28, "adatom's_Hirshfeld_moment_muB": 0.0, "change_in_the_work_function_eV": -0.88, "atoms_around_the_adatom_A": "Ta 0.00 0.00 0.00; Ir 1.37 -1.11 -1.73; Ir -1.37 -1.11 -1.73; Ir 1.37 1.57 -1.43; Ir -1.37 1.57 -1.43; Ir 0.00 0.49 -3.45"}, "saddle of the descent by a hop": {"energy_over_the_terrace_site_eV": 2.571, "nearest_neighbours_A": "2 Ir at 2.32", "distance_beyond_the_edge's_row_A": 0.71, "height_over_the_edge's_row_A": 1.81, "most_displaced_atom_of_the_slab": "Ir, by 0.13 Å", "adatom's_Bader_charge_e": 1.0, "adatom's_Hirshfeld_moment_muB": 0.77, "cell's_moment_muB": 0.78, "change_in_the_work_function_eV": -0.96, "adatom's_rough_share_of_the_motion_along_the_path": 0.98, "atoms_around_the_adatom_A": "Ta 0.00 0.00 0.00; Ir 1.43 -0.40 -1.78; Ir -1.42 -0.40 -1.79; Ir 0.00 1.25 -3.34; Ir 1.37 -3.07 -2.24; Ir -1.36 -3.07 -2.24; Ir 0.00 -1.50 -3.85"}, "saddle of the descent by exchange": {"energy_over_the_terrace_site_eV": 1.572, "nearest_neighbours_A": "1 Ir at 2.38, 1 Ir at 2.41, 1 Ir at 2.46, 1 Ir at 2.82", "distance_beyond_the_edge's_row_A": -0.94, "height_over_the_edge's_row_A": 1.39, "most_displaced_atom_of_the_slab": "Ir, by 1.05 Å, with its neighbours 1 Ta at 2.38, 1 Ir at 2.57 Å", "adatom's_Bader_charge_e": 1.36, "adatom's_Hirshfeld_moment_muB": 0.0, "change_in_the_work_function_eV": -0.63, "adatom's_rough_share_of_the_motion_along_the_path": 0.41, "atoms_around_the_adatom_A": "Ta 0.00 0.00 0.00; Ir -1.10 2.00 -0.67; Ir -0.94 -1.57 -1.56; Ir 1.84 1.14 -1.18; Ir 1.80 -1.53 -1.54; Ir 0.44 0.07 -3.17; Ir 0.43 2.79 -2.68; Ir -3.52 1.20 -1.19; Ir -2.26 0.07 -3.18"}, "site at the step's foot": {"nearest_neighbours_A": "2 Ir at 2.50, 2 Ir at 2.55, 1 Ir at 2.73", "distance_beyond_the_edge's_row_A": 2.75, "height_over_the_edge's_row_A": -0.06, "most_displaced_atom_of_the_slab": "Ir, by 0.09 Å", "adatom's_Bader_charge_e": 1.44, "adatom's_Hirshfeld_moment_muB": 0.0, "change_in_the_work_function_eV": -0.45, "atoms_around_the_adatom_A": "Ta 0.00 0.00 0.00; Ir 1.40 -1.07 -1.77; Ir -1.40 -1.07 -1.77; Ir 1.37 1.59 -1.45; Ir -1.37 1.59 -1.45; Ir 0.00 -2.71 -0.30; Ir 0.00 0.55 -3.55; Ir 2.74 -2.76 -0.33; Ir -2.74 -2.76 -0.33"}, "saddle along the step's foot": {"energy_over_the_terrace_site_eV": 0.665, "nearest_neighbours_A": "1 Ir at 2.36, 1 Ir at 2.49, 1 Ir at 2.67, 1 Ir at 2.72", "distance_beyond_the_edge's_row_A": 2.28, "height_over_the_edge's_row_A": 0.26, "most_displaced_atom_of_the_slab": "Ir, by 0.21 Å", "adatom's_Bader_charge_e": 1.38, "adatom's_Hirshfeld_moment_muB": 0.0, "change_in_the_work_function_eV": -0.43, "adatom's_rough_share_of_the_motion_along_the_path": 0.9, "atoms_around_the_adatom_A": "Ta 0.00 0.00 0.00; Ir -0.34 -0.57 -2.26; Ir 1.07 -2.19 -0.54; Ir -0.34 2.06 -1.67; Ir -1.68 -2.08 -0.53; Ir 2.39 -0.51 -2.01; Ir 2.37 2.11 -1.75; Ir -3.08 -0.53 -2.08; Ir 1.02 1.07 -3.80; Ir -3.06 2.10 -1.77; Ir -0.35 -3.27 -2.56"}}, "clean_surface": {"work_function_eV": {"r²SCAN+rVV10": 5.59, "PBEsol": 5.56, "RPBE": 5.28}}, "free_atom": {"moment_muB": {"r²SCAN+rVV10": 3.0, "PBEsol": 3.0, "RPBE": 3.0}}, "run_times": ["r²SCAN+rVV10 relaxation of a bulk metal in the DFT code (1 atoms): 12 s on 8 vCPUs (AMD EPYC).", "r²SCAN+rVV10 relaxation of a clean slab (80 atoms): 917 s on 16 vCPUs (AMD EPYC).", "search for sites and paths on the learned potential PET-MAD-S v1.6.0 (81 atoms): 441 s on 8 vCPUs (Intel Xeon).", "r²SCAN+rVV10 single points that steer the search in the DFT code, 6 runs (81 atoms): 15 to 22 s each on one H100.", "search for sites and paths on the learned potential PET-OMAD-S v1.0.0, corrected to the DFT points so far, 3 runs (81 atoms): 129 to 379 s each on 8 vCPUs (AMD EPYC, Intel Xeon).", "r²SCAN+rVV10 points that settle a minimum, and its search for lower states, in the DFT code, 4 runs (81 atoms): 63 to 81 s each on one H100.", "r²SCAN+rVV10 points that settle a saddle, and its search for lower states, in the DFT code, 5 runs (81 atoms): 81 to 138 s each on one H100.", "r²SCAN+rVV10 single point of a clean slab, with the search for lower states, in the DFT code (80 atoms): 865 s on 16 vCPUs (AMD EPYC).", "r²SCAN+rVV10 states of a free atom in the DFT code (1 atoms): 64 s on 8 vCPUs (AMD EPYC).", "r²SCAN+rVV10 single points for the adatom's vibrations in the DFT code, 6 runs (81 atoms): 28 to 54 s each on one H100.", "PBEsol relaxation of a bulk metal in the DFT code (1 atoms): 8 s on 8 vCPUs (AMD EPYC).", "PBEsol relaxation of a clean slab, 2 runs (80 atoms): 46 to 311 s each on 16 vCPUs (AMD EPYC).", "PBEsol single point of a clean slab, with the search for lower states, in the DFT code (80 atoms): 323 s on 16 vCPUs (AMD EPYC).", "PBEsol states of a free atom in the DFT code (1 atoms): 16 s on 8 vCPUs (AMD EPYC).", "PBEsol points that settle a minimum, and its search for lower states, in the DFT code, 3 runs (81 atoms): 31 to 42 s each on one H100.", "PBEsol points that settle a saddle, and its search for lower states, in the DFT code, 5 runs (81 atoms): 36 to 86 s each on one H100.", "RPBE relaxation of a bulk metal in the DFT code (1 atoms): 9 s on 8 vCPUs (AMD EPYC).", "RPBE relaxation of a clean slab, 2 runs (80 atoms): 50 to 303 s each on 16 vCPUs (AMD EPYC).", "RPBE single point of a clean slab, with the search for lower states, in the DFT code (80 atoms): 371 s on 16 vCPUs (AMD EPYC).", "RPBE states of a free atom in the DFT code (1 atoms): 17 s on 8 vCPUs (AMD EPYC).", "RPBE points that settle a minimum, and its search for lower states, in the DFT code, 3 runs (81 atoms): 44 to 64 s each on one H100.", "RPBE points that settle a saddle, and its search for lower states, in the DFT code, 5 runs (81 atoms): 38 to 57 s each on one H100."]}